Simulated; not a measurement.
{"formula": "LaCe2PbSn6", "space_group": "Cmmm", "property": "Bader charges", "method": {"name": "r²SCAN, with Bader's analysis of the density", "program": "our DFT code", "known_error": "In our tests on over 100 crystals, our DFT code's and VASP's mean charges of an element differed by 0.01 e in the median, and by about 0.3 e at most, in perchlorates, where our DFT code's match a calculation with all the electrons."}, "notes": ["Sites are numbered by element in the order of the structure's list, and are given only where an element's atoms differ by 0.05 e or more.", "A Bader charge is not an oxidation state: in a salt it's usually smaller, and in an alloy it also counts how the atoms share the space.", "Our own script averages the atoms' charges, and gives any maximum of the density on a bond between two like atoms of a non-metal or metalloid to those atoms.", "Electrons between the atoms, as in an electride, count as an atom's unless the density has a maximum there.", "The values leave out spin–orbit coupling.", "The remaining notes are on the crystal's structure and ground state.", "r²SCAN leaves the 4f electron of trivalent Ce at the Fermi level, which can make an insulator a metal. A partly filled 4f shell has several states in r²SCAN, and a calculation can end in one that is up to 0.1 eV per atom above the lowest.", "r²SCAN can give a metal moments that are too large, or that the real one lacks, and can choose the wrong order."], "caution": "The crystal's structure or ground state is in some doubt; see the notes after the results.", "structure": {"cell": {"a": 4.592, "b": 26.324, "c": 4.692}, "sites": [["La", "2a", 0, 0, 0], ["Ce", "4i", 0, 0.1854, 0], ["Pb", "2c", 0.5, 0, 0.5], ["Sn", "4i", 0, 0.4036, 0], ["Sn", "4j", 0, 0.0977, 0.5], ["Sn", "4j", 0, 0.2876, 0.5]], "relaxed_in": "r²SCAN", "starting_structure": "a calculated one from the Open Quantum Materials Database"}, "values": {"mean_charges_e": {"La": 1.33, "Ce": 1.32, "Pb": -0.37, "Sn": -0.6}, "charges_of_unlike_sites_e": {"Sn1": -0.51, "Sn2": -0.49, "Sn3": -0.8}, "mean_basin_volumes_Å3": {"La": 22.8, "Ce": 23.3, "Pb": 28.7, "Sn": 30.9}}, "ground_state": {"method": "r²SCAN", "program": "our DFT code", "energy_above_hull_meV_per_atom": 18, "magnetic_order": "antiferromagnetic", "kind_of_order_is_decided_in_this_method": false}, "notes_on_the_results": {"notes": ["The remaining notes are on the crystal's structure and ground state.", "The magnetic order is undecided, since the lowest states are too close to rank with confidence."]}, "run_times": {"this_property": ["Our DFT code, r²SCAN single point with Bader charges (20 atoms, 240 k-points, spin-polarised): 4.3 min on 16 vCPUs (Intel Xeon)."]}}